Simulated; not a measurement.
{"formula": "Nb3MnFe8", "space_group": "R3m", "property": "plasma frequency and Fermi velocity", "method": {"name": "r²SCAN", "program": "The DFT code and BoltzTraP2 26.3.1", "known_error": "In our tests on 28 metals, its plasma frequencies missed the measured ones by 13% in the median and were mostly too high, most of all in the magnets Fe and FeSn, at 1.7 and 2.6 times the measured."}, "notes": ["BoltzTraP2 interpolated the bands from 144 irreducible k-points. The sums over the Fermi surface are at 300 K, without spin–orbit coupling. The plasma frequency is Drude's, unscreened. All electrons are taken to have one mean free path λ, which isn't calculated. Correlations that make electrons heavier are left out.", "These are the figures of the magnetic order that is given, and can change much with that order.", "The remaining notes are on the crystal's structure and ground state.", "r²SCAN puts the magnetic metals Cr, Fe and Co too low in energy beside many of their compounds, so one that has been made can seem unstable, most of all where that element is among its competing phases.", "r²SCAN can give a metal moments that are too large, or that the real one lacks, and can choose the wrong order."], "values": {"plasma_frequency_eV": 2.8, "rms_fermi_velocity_1e5_m_per_s": 2.35, "resistivity_times_mean_free_path_1e-16_ohm_m2": 16.3, "lowest_plasma_frequency_eV": 2.61, "highest_plasma_frequency_eV": 2.89, "resistivity_times_mean_free_path_along_best_axis_1e-16_ohm_m2": 15.0, "resistivity_times_mean_free_path_along_worst_axis_1e-16_ohm_m2": 19.8, "spin_polarisation_of_current_percent": -13}, "structure": {"cell": {"a": 4.84, "c": 23.775}, "sites": [["Nb", "3a", 0, 0, 0], ["Nb", "3a", 0, 0, 0.1272], ["Nb", "3a", 0, 0, 0.5062], ["Mn", "3a", 0, 0, 0.628], ["Fe", "3a", 0, 0, 0.3151], ["Fe", "3a", 0, 0, 0.8151], ["Fe", "9b", 0.1669, 0.8331, 0.3982], ["Fe", "9b", 0.1671, 0.8329, 0.899]], "relaxed_in": "r²SCAN", "starting_structure": "a calculated one from the Alexandria database"}, "ground_state": {"method": "r²SCAN", "program": "dft", "energy_above_hull_meV_per_atom": 4, "magnetic_order": "ferrimagnetic"}, "notes_on_the_results": {"notes": ["The plasma frequency is 2.89 eV in the ab plane and 2.61 along c, with a root mean square of 2.80.", "The resistivity times λ is 15.0 × 10⁻¹⁶ Ω m² in the ab plane and 19.8 along c, with a harmonic mean of 16.3.", "The mean plasma frequency is 1.85 eV for the majority spin and 2.10 eV for the minority spin, which add in squares. In these sums the two spins have 0.48 and 0.25 states per eV and atom, with root-mean-square velocities of 1.92 and 3.02 × 10⁵ m/s. With one relaxation time, the current's spin polarisation is 13%, in favour of the minority spin."]}, "run_times": {"this_property": ["r²SCAN single point with band energies, 3 runs (12 atoms, 784 k-points, spin-polarised): from 39 s (bands at 58 k-points) to 78 s (bands at 320 k-points) on 16 vCPUs (AMD EPYC), summing to 2.6 min.", "BoltzTraP2, band interpolation and Boltzmann transport, 2 runs (12 atoms, 16 bands): 5 s (58 irreducible k-points) and 5 s (144 irreducible k-points) on 4 vCPUs (AMD EPYC).", "Together these used 43 vCPU-minutes."]}}